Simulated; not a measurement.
{"formula": "SrZr4(PO4)6", "space_group": "R-3", "property": "core-level shift in X-ray photoemission", "of": {"line": "Zr 3d", "reference": "zirconium, in space group 194"}, "method": {"name": "r²SCAN without spin–orbit coupling, with a core electron taken out of one atom in a supercell of 35 atoms, and the valence electrons relaxed (ΔSCF). Our own script subtracts the reference crystal's result", "program": "VASP 6.6.1, with our DFT code and pydefect 0.10.1 for a charged supercell's images", "known_error": "In our tests on 16 lines of oxides with a gap, 11 shifts were 0.4 to 1.5 eV above the measured ones, by 1.1 on average, and the others, which were Ti's and those of the narrow-gap Bi₂O₂Se, were up to 0.8 below them."}, "notes": ["The hole leaves the supercell charged. The screening part includes a correction of +0.90 eV for its periodic images, with the electrons' permittivity of 2.9 that our DFT code gives in r²SCAN.", "Counted from the valence band's top, as the known error's measurements of such crystals are too, a shift tells as much of that top as of the atom's charge. Counted from the Fermi level, as most spectra are, the line would lie higher by up to that top's real distance from the conduction band. The top is r²SCAN's, whose error differs between kinds of state, so a small shift between two crystals with unlike tops may be the functional's.", "The sites of Zr are numbered as the structure lists them, and a value without a site is the mean over its atoms.", "A positive shift is a higher binding energy than the reference's. The initial-state part is from the level's depth in the ground state, and the screening part is positive where the hole is screened less well than in the reference. Satellites, vibrations and surfaces are left out.", "The level's depth is from the crystal's own cell, and the screening part from two runs of the supercell with the same settings, with the hole and without. There the hole's atom is a species of its own, and the others may have softer PAW files.", "The reference was calculated at its measured structure.", "The remaining notes are on the crystal's structure and ground state.", "The gap in r²SCAN is typically 20 to 30% too narrow, by our tests."], "values": {"binding_energy_from_the_valence_band_top_eV": 180.33, "binding_energy_shift_eV": 1.53, "initial_state_part_eV": -1.17, "screening_part_eV": 2.7, "binding_energy_from_the_valence_band_top_by_site_eV": {"Zr1": 180.42, "Zr2": 180.24}, "binding_energy_shift_by_site_eV": {"Zr1": 1.62, "Zr2": 1.44}, "initial_state_part_by_site_eV": {"Zr1": -1.07, "Zr2": -1.27}, "screening_part_by_site_eV": {"Zr1": 2.69, "Zr2": 2.7}, "counted_from": "the valence band's top", "reference_counted_from": "the Fermi level"}, "structure": {"cell": {"a": 8.738, "c": 23.458}, "sites": [["Sr", "3a", 0, 0, 0], ["Zr", "6c", 0, 0, 0.1496], ["Zr", "6c", 0, 0, 0.3559], ["P", "18f", 0.0083, 0.2907, 0.7476], ["O", "18f", 0.0025, 0.1822, 0.0881], ["O", "18f", 0.0035, 0.8086, 0.1972], ["O", "18f", 0.0568, 0.2201, 0.4029], ["O", "18f", 0.0652, 0.2187, 0.6975]], "relaxed_in": "r²SCAN", "starting_structure": "a calculated one from the Materials Project"}, "ground_state": {"method": "r²SCAN", "program": "our DFT code", "energy_above_hull_meV_per_atom": 0, "magnetic_order": "none"}, "run_times": {"this_property": ["Our DFT code, r²SCAN DFPT permittivity and Born charges with their ground state (35 atoms, 25 k-points, further k-points of its own for the field's response): 26 s on 16 vCPUs (AMD EPYC).", "pydefect, image-charge correction: 3 s on 4 vCPUs (AMD EPYC).", "Its runs, timed or not, include those on its reference."]}}